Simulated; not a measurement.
{"formula": "CuPdBr4", "space_group": "C2/m", "property": "effective masses", "method": {"name": "r²SCAN+rVV10 without spin–orbit coupling or phonons, as the bare bands' conductivity masses, averaged over each edge's carriers at 300 K", "program": "The DFT code and BoltzTraP2 26.3.1"}, "notes": ["A carrier's mass is the harmonic mean over directions.", "The distance to the next band is the least at one k-point, among the states within 0.1 eV of the edge.", "The masses are averaged over magnetic domains.", "The moments are held in their order, which a real crystal may have lost at 300 K. Another order, even of nearly the same energy, can halve or double a heavy mass.", "Values are capped at 50 mₑ. A heavier mass is only rough, and the interpolation's noise can make it far too light.", "The magnetic cell is 4 times as large as the crystal's primitive cell. That folds the bands, so the next band can be the same one, brought from another wavevector.", "The remaining notes are on the crystal's structure and ground state.", "r²SCAN binds monovalent Cu in halides too weakly against divalent Cu and the metal, by 0.3 to 0.5 eV for each Cu atom in our tests against measurement. So it makes the real CuCl, CuBr and CuI unstable, and halides with less Cu too stable.", "Without a U, the gap in r²SCAN+rVV10 of a compound with moments on an open d shell can be several times too narrow.", "r²SCAN+rVV10 can choose the wrong magnetic order, or give one to a crystal that really has none."], "caution": "Some of these results are doubtful; see the notes after them.", "structure": {"cell": {"a": 12.192, "b": 3.504, "c": 7.431, "beta": 90.48}, "sites": [["Cu", "2a", 0, 0, 0], ["Pd", "2d", 0, 0.5, 0.5], ["Br", "4i", 0.1232, 0, 0.6123], ["Br", "4i", 0.3754, 0, 0.9085]], "relaxed_in": "r²SCAN+rVV10", "starting_structure": "a calculated one from the Alexandria database"}, "values": {"electron_mass_mₑ": 6.6, "electron_masses_by_direction_mₑ": {"at 8° from [101]": 3.8, "along b": 5.8, "at 23° from c": "over 50"}, "electron_density_of_states_mass_mₑ": 8.3, "effective_density_of_conduction_states_at_300_K_per_cm3": 6e+20, "distance_to_the_next_conduction_band_of_its_spin_eV": 0.02, "hole_mass_mₑ": 1.7, "hole_masses_by_direction_mₑ": {"at 4° from c": 0.82, "at 4° from the normal to the bc plane": 3.2, "along b": 3.8}, "hole_density_of_states_mass_mₑ": 2.1, "effective_density_of_valence_states_at_300_K_per_cm3": 7.4e+19, "distance_to_the_next_valence_band_of_its_spin_eV": 0.02}, "ground_state": {"method": "r²SCAN+rVV10", "program": "dft", "energy_above_hull_meV_per_atom": 27, "magnetic_order": "antiferromagnetic"}, "notes_on_the_results": {"notes": ["Electrons: 3.76 mₑ at 8° from [101], 5.84 along b and 56 at 23° from c, with a harmonic mean of 6.59. Their density-of-states mass, with all bands and valleys, is 8.30 mₑ. At the edge's own wavevector, the next band of its spin lies 0.21 eV higher. Among the states within 0.1 eV of the edge, that vertical distance falls to about 0.02 eV.", "The gap of these bands, 0.59 eV, is well under HSE06's, 1.94, but HSE06 can overstate the gaps of such compounds, so either may be the nearer."], "on_the_method": {"known_error": "We have no test on magnets or on bands as narrow as its electrons', whose masses depend strongly on the functional, and whose real carriers often hop as small polarons."}}, "run_times": {"this_property": ["r²SCAN+rVV10 single point with band energies, 9 runs (24 atoms, 96 k-points, spin-polarised): from 96 s (bands at 1 k-point) to 4.7 min (bands at 146 k-points) on 16 vCPUs (Intel Xeon), summing to 31 min.", "BoltzTraP2, band interpolation and Boltzmann transport (24 atoms, 26 bands, 573 irreducible k-points): 9 s on 4 vCPUs (AMD EPYC).", "Together these used 8.3 vCPU-hours."]}}